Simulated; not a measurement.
{"formula": "Ca2Zn6Ga", "space_group": "P-3m1", "property": "Bader charges", "method": {"name": "r²SCAN, with Bader's analysis of the density", "program": "our DFT code", "known_error": "In our tests on over 100 crystals, our DFT code's and VASP's mean charges of an element differed by 0.01 e in the median, and by about 0.3 e at most, in perchlorates, where our DFT code's match a calculation with all the electrons."}, "notes": ["A Bader charge is not an oxidation state: in a salt it's usually smaller, and in an alloy it also counts how the atoms share the space.", "Our own script averages the atoms' charges, and gives any maximum of the density on a bond between two like atoms of a non-metal or metalloid to those atoms.", "Electrons between the atoms, as in an electride, count as an atom's unless the density has a maximum there."], "structure": {"cell": {"a": 5.606, "c": 6.048}, "sites": [["Ca", "2d", "1/3", "2/3", 0.1348], ["Zn", "6i", 0.1762, 0.8238, 0.6563], ["Ga", "1a", 0, 0, 0]], "relaxed_in": "r²SCAN", "starting_structure": "a calculated one from the Alexandria database"}, "values": {"mean_charges_e": {"Ca": 1.34, "Zn": -0.33, "Ga": -0.71}, "mean_basin_volumes_Å3": {"Ca": 14.2, "Zn": 18.8, "Ga": 23.5}}, "ground_state": {"method": "r²SCAN", "program": "our DFT code", "energy_above_hull_meV_per_atom": 63, "magnetic_order": "none"}, "run_times": {"this_property": ["Our DFT code, r²SCAN single point with Bader charges (9 atoms, 600 k-points): 28 s on 4 vCPUs (AMD EPYC)."]}}